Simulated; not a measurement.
{"formula": "Ta4FeB", "space_group": "P4/mcc", "property": "Bader charges", "method": {"name": "r²SCAN, with Bader's analysis of the density", "program": "our DFT code", "known_error": "In our tests on over 100 crystals, our DFT code's and VASP's mean charges of an element differed by 0.01 e in the median, and by about 0.3 e at most, in perchlorates, where our DFT code's match a calculation with all the electrons."}, "notes": ["A Bader charge is not an oxidation state: in a salt it's usually smaller, and in an alloy it also counts how the atoms share the space.", "Our own script averages the atoms' charges, and gives any maximum of the density on a bond between two like atoms of a non-metal or metalloid to those atoms.", "Electrons between the atoms, as in an electride, count as an atom's unless the density has a maximum there.", "The values leave out spin–orbit coupling.", "The remaining notes are on the crystal's structure and ground state.", "r²SCAN puts the magnetic metals Cr, Fe and Co too low in energy beside many of their compounds, so one that has been made can seem unstable, most of all where that element is among its competing phases.", "r²SCAN can give a metal moments that are too large, or that the real one lacks, and can choose the wrong order."], "structure": {"cell": {"a": 5.993, "c": 4.913}, "sites": [["Ta", "8m", 0.1744, 0.3491, 0], ["Fe", "2a", 0, 0, 0.25], ["B", "2c", 0.5, 0.5, 0.25]], "relaxed_in": "r²SCAN", "starting_structure": "a guess, made by putting other elements into a structure that a learned potential had relaxed, and scaling its cell"}, "values": {"mean_charges_e": {"Ta": 0.65, "Fe": -1.06, "B": -1.55}, "mean_basin_volumes_Å3": {"Ta": 15.5, "Fe": 14.3, "B": 11.7}}, "ground_state": {"method": "r²SCAN", "program": "our DFT code", "energy_above_hull_meV_per_atom": 86, "magnetic_order": "antiferromagnetic"}, "run_times": {"this_property": ["Our DFT code, r²SCAN single point with Bader charges (24 atoms, 250 k-points, spin-polarised): 73 s on 16 vCPUs (AMD EPYC)."]}}